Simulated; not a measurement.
{"formula": "NH4B11O16(OH)2", "space_group": "C2/c", "property": "refractive index and optical absorption", "method": {"name": "r²SCAN+rVV10 by independent particles, moved to HSE06's gap, without excitons, local fields, phonons or spin–orbit coupling", "program": "dft", "known_error": "In our tests on 54 crystals with direct gaps over 1.2 eV, it missed the refractive index measured below the gap by 3% on average, while Abbe numbers were about a quarter too high, and absorption near the edge was often only half the measured."}, "notes": ["Local fields would lower the index and the absorption most for light polarised perpendicular to its layers. In our tests on four layered semiconductors, that index less the one within the layers was 0.2 to 0.6 too high, so a large birefringence may be half the real one, and a small one many times too small or of the wrong sign.", "The onsets share the error of HSE06's gap. In our tests on 19 crystals other than halides to which it gave over 6 eV, HSE06 missed the measured gap, mostly an edge of absorption, by 0.65 eV on average, and was usually too narrow.", "The remaining notes are on the crystal's structure and ground state.", "The gap in r²SCAN+rVV10 is typically 20 to 30% too narrow, by our tests."], "values": {"refractive_index_at_long_wavelengths": 1.52, "electronic_permittivity": 2.3, "refractive_index_at_589_nm": 1.53, "refractive_index_at_589_nm_by_polarisation": {"at 52° from a": 1.48, "along b": 1.51, "at 34° from c": 1.58}, "birefringence_at_long_wavelengths": 0.105, "birefringence_at_589_nm": 0.108, "abbe_number": 81, "onset_of_direct_absorption_at_1_per_μm_eV": 8.27, "onset_above_band_gap_eV": 0.6, "onset_of_direct_absorption_at_10_per_μm_eV": 8.58, "direct_absorption_at_589_nm_per_μm": 0, "efficiency_of_an_ideal_solar_cell_0.5_μm_thick_by_direct_absorption_percent": 0.0}, "structure": {"cell": {"a": 14.177, "b": 9.952, "c": 10.686, "beta": 108.04}, "sites": [["N", "4e", 0, 0.2337, 0.25], ["H", "8f", 0.0586, 0.1742, 0.2994], ["H", "8f", 0.02, 0.2921, 0.1831], ["H", "8f", 0.194, 0.2715, 0.8163], ["B", "4e", 0, 0.862, 0.25], ["B", "8f", 0.0249, 0.2589, 0.9557], ["B", "8f", 0.0967, 0.0864, 0.6032], ["B", "8f", 0.1438, 0.4376, 0.0719], ["B", "8f", 0.2202, 0.022, 0.4891], ["B", "8f", 0.2283, 0.3673, 0.678], ["O", "8f", 0.056, 0.1947, 0.5246], ["O", "8f", 0.06, 0.2267, 0.857], ["O", "8f", 0.0634, 0.3558, 0.0505], ["O", "8f", 0.0669, 0.0519, 0.7065], ["O", "8f", 0.1555, 0.4632, 0.6645], ["O", "8f", 0.1648, 0.0071, 0.5711], ["O", "8f", 0.2072, 0.4268, 0.9987], ["O", "8f", 0.21, 0.1263, 0.4006], ["O", "8f", 0.238, 0.263, 0.7623]], "relaxed_in": "r²SCAN+rVV10", "starting_structure": "a measured one from the Crystallography Open Database"}, "ground_state": {"method": "r²SCAN+rVV10", "program": "dft", "energy_above_hull_meV_per_atom": 13, "magnetic_order": "none"}, "notes_on_the_results": {"notes": ["Every transition is moved up by 1.28 eV, which makes the least direct gap 7.67 eV, as in HSE06. That is also its band gap.", "The transition across r²SCAN+rVV10's least direct gap, at Γ, is weak: its Kane energy 2|p|²/m is 0.04 eV, as a mean over polarisations. The first transition at that point whose mean Kane energy is 1 eV or more lies 0.90 eV higher.", "Direct absorption that is under 1 per μm, but can still matter in a thick piece, begins at the least direct gap of 7.67 eV.", "Some polarisation reaches 1 per μm at 8.19 eV, and at 8.50 eV all of them do, a spread of 0.31 eV. The first polarisation lies along b and the last at 26° from c, 90° apart.", "Up to 15 eV, the mean ε₂, smoothed by 0.1 eV, has peaks of 0.67 at 8.7 eV and 3.1 at 9.7 eV."]}, "run_times": {"this_property": ["HSE06 single point with band energies (72 atoms, 9 k-points, bands at 5 k-points): 39 s on 16 vCPUs (AMD EPYC).", "r²SCAN+rVV10 single point with independent-particle optics (72 atoms, 24 k-points, 12-point k-mesh for the optics, 336 bands, k·p interpolation between the k-points): 67 s on 16 vCPUs (AMD EPYC).", "r²SCAN+rVV10 single point with independent-particle optics (72 atoms, 24 k-points, 1 k-point for the optics, 126 empty bands): 37 s on 16 vCPUs (AMD EPYC).", "Together these used 38 vCPU-minutes."]}}